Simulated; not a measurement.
{"formula": "IrSb2", "space_group": "P2_1/c", "property": "quasiparticle band gap", "method": {"name": "G₀W₀ from r²SCAN with our DFT code's correction for the incomplete basis, without phonons or spin–orbit coupling, but for the values that name the coupling", "program": "Our DFT code, with the basis correction from", "known_error": "In our tests on 13 compounds of Ru, Pd, Os, Ir or Pt, G₀W₀ from r²SCAN with the basis correction and the self-energy's diagonal alone missed 8 measured band gaps by 0.1 eV on average (by 13% in the median) and by 0.3 at worst, and was too wide in 5 and too narrow in 3. It lay from 0.12 eV below to 0.54 eV above the 5 measured optical gaps, which excitons can lower, and differed from them by 10% in the median. Spin–orbit coupling was included in those tests."}, "notes": ["For the gap with spin–orbit coupling, each band edge is moved as the coupling moves it in r²SCAN.", "Coordinates of k are in the reciprocal axes of the conventional cell."], "values": {"band_gap_eV": 0.75, "gap_type": "indirect", "valence_top_at": "near k = (0.43, 0, −0.29)", "conduction_bottom_at": "near k = (0.03, 0.02, 0.23)", "least_direct_gap_eV": 0.99, "least_direct_gap_at": "near k = (0.03, 0, 0.34)", "numerical_error_eV": 0.26, "quasiparticle_weight_at_valence_top": 0.79, "quasiparticle_weight_at_conduction_bottom": 0.77, "gap_between_the_same_states_in_r²SCAN_eV": 0.56, "gap_between_the_same_states_with_bare_exchange_eV": 4.1, "band_gap_with_spin_orbit_eV": 0.79, "least_direct_gap_with_spin_orbit_eV": 1.01}, "structure": {"cell": {"a": 6.647, "b": 6.594, "c": 6.746, "beta": 114.76}, "sites": [["Ir", "4e", 0.2287, 0.0007, 0.21], ["Sb", "4e", 0.1555, 0.6372, 0.3225], ["Sb", "4e", 0.3505, 0.1338, 0.6223]], "relaxed_in": "r²SCAN", "starting_structure": "a calculated one from the Materials Project"}, "measured": ["The measured band gap is about 0.98 eV, at high temperatures, from electrical measurements, on a polycrystal, taken here to be of the form with space group P2_1/c (Caillat, Journal of Physics and Chemistry of Solids, 1996).", "A measured gap includes the effects of vibrations and of spin–orbit coupling, which usually narrow it, and an optical one is lower again by the exciton's binding. Where the gap is indirect, a value that isn't said to be direct or indirect may be the lowest direct gap."], "ground_state": {"method": "r²SCAN", "program": "our DFT code", "energy_above_hull_meV_per_atom": 0, "band_gap_eV": 0.56, "band_gap_with_spin_orbit_eV": 0.6, "magnetic_order": "none"}, "notes_on_the_results": {"notes": ["On 27 k-points, with the screening and the empty bands cut off at 100 eV, G₀W₀'s gap is an unconverged 0.99 eV between the final edge states. Extrapolating the mesh, from 12 and 27 points, changes that by 0.00 eV. Our DFT code's own correction for the incomplete basis, taken from two further runs on that finer mesh, one without it and one with it and with the program's own choice of bands and screening cutoff, changes it by −0.24 eV. An edge lies between the mesh's points, where the correction is interpolated. The numerical error is about ±0.26 eV, mostly from the basis. The basis's share of that error isn't measured for this crystal, but is taken as 40% of the correction, and at least 0.25 eV.", "The compact d levels of Ir converge very slowly with the basis in GW, so where they form a band edge, the gap rests on our DFT code's correction for that basis, and may be off by a few tenths of an eV. Its accuracy isn't established for Ir, where the error may be larger.", "As is usual, this G₀W₀ takes only the self-energy's diagonal, and linearises the quasiparticle equation. The weights Z are from the runs without the basis correction.", "Our DFT code gives the quasiparticle levels and their correction for the basis, and our own scripts extrapolate them in k-points and interpolate them onto a denser mesh of k-points.", "The remaining notes are on the crystal's structure and ground state.", "An estimate puts this formula's other structure higher. It rests on a stored DFT result in ABINIT's r²SCAN, shifted by a fit to the scale of our DFT code's r²SCAN. Only the shift depends on a structure that a learned potential relaxed."]}, "run_times": {"this_property": ["Our DFT code, G₀W₀@r²SCAN quasiparticle energies with their ground state (12 atoms, 12 k-points, 704 bands, 100 eV screening cutoff): 29 s on 4 vCPUs (AMD EPYC).", "Our DFT code, G₀W₀@r²SCAN quasiparticle energies with their ground state (12 atoms, 3×3×3 k-mesh, 704 bands, 100 eV screening cutoff): 20 s on 16 vCPUs (AMD EPYC).", "Our DFT code, r²SCAN single point with band energies, 2 runs (12 atoms, 96 k-points): 10 s (bands at 5 k-points) and 24 s (bands at 11 k-points) on 4 vCPUs.", "Our DFT code, G₀W₀@r²SCAN quasiparticle energies without the basis correction, with their ground state (12 atoms, 3×3×3 k-mesh, 704 bands, 100 eV screening cutoff): 68 s on 4 vCPUs (Intel Xeon).", "Our DFT code, G₀W₀@r²SCAN quasiparticle energies with the basis correction, with their ground state (12 atoms, 3×3×3 k-mesh, 460 bands, 100 eV screening cutoff): 73 s on 4 vCPUs (Intel Xeon).", "Our DFT code, r²SCAN+SOC single point with band energies (12 atoms, 60 k-points, with a search for the band edges over many further k-points): 2.1 min on 4 vCPUs (AMD EPYC).", "Together these used 27 vCPU-minutes."]}}